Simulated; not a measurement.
{"material": "MgIn", "structure_type": "space group P4/mmm", "space_group": "P4/mmm (123)", "method": "Plane-wave PAW DFT, on a perfect, fully ordered crystal. r²SCAN, PBEsol and RPBE each relaxed it at 0 K within its space group, and searched its primitive cell for a lower electronic or magnetic state. Each keeps its own lattice. The main method is r²SCAN, whose lattice and moments any further method takes, with no such search. Spin–orbit coupling is left out unless it's named. The linearised Boltzmann equation was solved with harmonic phonons and their couplings from density-functional perturbation theory. It leaves out thermal expansion, anharmonicity, defects, and scattering by other electrons or by spins. A mean resistivity is that of the mean conductivity. A mean free path is the Fermi surface's ρλ over the resistivity, unless it's weighted by the current.", "lab_check": "This method missed its lab check. At room temperature the main method differed from the measured phonon-limited resistivities of 10 compounds by a factor of 1.6 on average (7 too low). Studies of one compound can differ by 70%. It differed from 16 less certain values, most of which include defects' resistance, by a factor of 1.9 on average (15 too low).", "conventional_cell_by_method": {"r²SCAN": {"a_A": 3.2201, "c_A": 4.3762}, "PBEsol": {"a_A": 3.2166, "c_A": 4.343}, "RPBE": {"a_A": 3.321, "c_A": 4.4415}}, "primitive_cell_in_r²SCAN": {"vectors_A": [[3.2201, 0.0, 0.0], [0.0, 3.2201, 0.0], [0.0, 0.0, 4.3762]], "fractional_sites": [["Mg", 0.0, 0.0, 0.0], ["In", 0.5, 0.5, 0.5]]}, "by_method": {"r²SCAN": {"resistivity_uohm_cm": {"295 K": {"along a": 5.0, "along c": 6.11, "mean": 5.32}, "373 K": {"along a": 6.37, "along c": 7.78, "mean": 6.78}, "673 K": {"along a": 11.6, "along c": 14.1, "mean": 12.3}}, "at_295_K": {"mean_free_path_nm": {"along a": 15.5, "along c": 14.3}, "current_weighted_mean_free_path_nm": {"along a": 16.4, "along c": 15.2}}, "on_the_0_K_Fermi_surface": {"electron_phonon_coupling": 0.488, "transport_coupling": {"along a": 0.426, "along c": 0.442}, "log_mean_phonon_meV": 10.7, "squared_plasma_energy_eV2": {"along a": 97.6, "along c": 83.7}}}, "PBEsol": {"resistivity_uohm_cm": {"295 K": {"along a": 4.79, "along c": 5.97, "mean": 5.13}, "373 K": {"along a": 6.1, "along c": 7.6, "mean": 6.53}, "673 K": {"along a": 11.1, "along c": 13.8, "mean": 11.9}}, "at_295_K": {"mean_free_path_nm": {"along a": 15.5, "along c": 14.1}, "current_weighted_mean_free_path_nm": {"along a": 16.2, "along c": 14.9}}, "on_the_0_K_Fermi_surface": {"electron_phonon_coupling": 0.479, "transport_coupling": {"along a": 0.407, "along c": 0.428}, "log_mean_phonon_meV": 10.4, "squared_plasma_energy_eV2": {"along a": 97.9, "along c": 83.2}}}, "RPBE": {"resistivity_uohm_cm": {"295 K": {"along a": 5.7, "along c": 7.12, "mean": 6.11}, "373 K": {"along a": 7.26, "along c": 9.08, "mean": 7.78}, "673 K": {"along a": 13.2, "along c": 16.5, "mean": 14.2}}, "at_295_K": {"mean_free_path_nm": {"along a": 13.5, "along c": 12.3}, "current_weighted_mean_free_path_nm": {"along a": 14.0, "along c": 12.8}}, "on_the_0_K_Fermi_surface": {"electron_phonon_coupling": 0.54, "transport_coupling": {"along a": 0.451, "along c": 0.475}, "log_mean_phonon_meV": 9.48, "squared_plasma_energy_eV2": {"along a": 91.6, "along c": 77.3}}}, "r²SCAN with spin–orbit coupling": {"resistivity_uohm_cm": {"295 K": {"along a": 5.29, "along c": 6.36, "mean": 5.61}, "373 K": {"along a": 6.74, "along c": 8.1, "mean": 7.14}, "673 K": {"along a": 12.2, "along c": 14.7, "mean": 12.9}}, "at_295_K": {"mean_free_path_nm": {"along a": 14.9, "along c": 13.9}, "current_weighted_mean_free_path_nm": {"along a": 15.8, "along c": 14.7}}, "on_the_0_K_Fermi_surface": {"electron_phonon_coupling": 0.494, "transport_coupling": {"along a": 0.435, "along c": 0.449}, "log_mean_phonon_meV": 10.6, "squared_plasma_energy_eV2": {"along a": 94.5, "along c": 81.8}}}}, "mean_resistivity_at_295_K": {"range_across_methods_as_percent_of_their_mean": 18.0, "over_copper's_in_the_same_functional": {"r²SCAN": 3.21, "PBEsol": 3.16, "RPBE": 3.27, "r²SCAN with spin–orbit coupling": 3.38}}, "convergence_in_r²SCAN_at_295_K": {"meshes": {"electrons": [20, 20, 12], "phonons": [4, 4, 3], "scattering": [20, 20, 12]}, "compared_with": {"electrons": [30, 30, 20], "phonons": [6, 6, 5], "scattering": [28, 28, 18]}, "largest_change_of_the_resistivity_along_an_axis_percent": 0.1}, "run_times": ["r²SCAN relaxation of the crystal, with a search for lower electronic states, in the DFT code (2 atoms): 20 s on 32 vCPUs (AMD EPYC).", "PBEsol relaxation of the crystal, with a search for lower electronic states, in the DFT code (2 atoms): 17 s on 32 vCPUs (AMD EPYC).", "RPBE relaxation of the crystal, with a search for lower electronic states, in the DFT code (2 atoms): 42 s on 32 vCPUs (Intel Xeon).", "r²SCAN phonons and phonon-limited resistivity, in the DFT code, 2 runs (2 atoms): 38 to 93 s each on one H100.", "PBEsol phonons and phonon-limited resistivity, in the DFT code, 2 runs (2 atoms): 99 to 230 s each on 32 vCPUs (AMD EPYC, Intel Xeon).", "RPBE phonons and phonon-limited resistivity, in the DFT code, 2 runs (2 atoms): 79 to 95 s each on 32 vCPUs (AMD EPYC).", "r²SCAN with spin–orbit coupling phonons and phonon-limited resistivity, in the DFT code (2 atoms): 56 s on one H100.", "r²SCAN phonons and phonon-limited resistivity, in the DFT code (2 atoms): 137 s on 32 vCPUs (AMD EPYC).", "r²SCAN with spin–orbit coupling phonons and phonon-limited resistivity, in the DFT code (2 atoms): 984 s on 32 vCPUs (AMD EPYC 9755)."]}